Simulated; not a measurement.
{"formula": "Y4PtIn", "space_group": "F-43m", "property": "orbital make-up of the electronic states", "method": {"name": "r²SCAN, with Löwdin's projections of the states", "program": "our DFT code", "known_error": "In our tests on 61 crystals, our DFT code and VASP agreed within 0.05 eV on a centre and 1 point on a share nine times in ten, but another choice of orbitals often changes a share by 10 to 60% of itself, and typically moves a centre by 0.1 eV, or by 0.3 for an early metal's d and 0.7 for a metal's p."}, "notes": ["Our DFT code projects the states on free atoms' orbitals, made orthogonal by Löwdin's method, and our own script averages over energy, so counts and shares are approximate.", "A shell's centre is the mean energy of the middle 80% of its filled states, over all its element's atoms, and its marks are the means around their 10% and 90% points. Its count includes its share of the bonds, so a formally empty shell has one too.", "Energies are from the Fermi level, and states are counted down to −12 eV, or −17 for Y 4d, In 5s and In 5p. A shell may have gaps between its marks, so its centre is a mean and needn't be a level. Weight in a distant band can pull a mark far out, and the centre too.", "Densities of states are of both spins, and are converged to about 5%, except beside narrow peaks and in dips. Those at the Fermi level are averaged over about 0.1 eV, so beside a steep edge they take in its tail.", "The rest of the states lies in shells that aren't named, such as most elements' outer s, or in no orbital, as between the atoms. Most metals' empty p shells aren't projected on, so their neighbours' counts and shares take in part of that weight.", "The d shell of Y is wide enough to take in part of the neighbours' states, so its weight in the filled states and at the Fermi level can be too high.", "These states are calculated without spin–orbit coupling, which would split In 5p and Pt 5d."], "values": {"filled_shells": {"Y 4d": {"electrons_per_atom": 2.0, "centre_eV": -1.64, "lower_mark_eV": -4.4, "upper_mark_eV": -0.3}, "Pt 5d": {"electrons_per_atom": 8.9, "centre_eV": -3.81, "lower_mark_eV": -4.2, "upper_mark_eV": -3.3}, "In 5s": {"electrons_per_atom": 1.1, "centre_eV": -5.77, "lower_mark_eV": -7.6, "upper_mark_eV": -3.2}, "In 5p": {"electrons_per_atom": 2.5, "centre_eV": -2.04, "lower_mark_eV": -5.1, "upper_mark_eV": -0.5}}, "states_at_the_fermi_level_per_eV_per_atom": 0.88, "mean_states_per_eV_per_atom_in_ranges_from_the_fermi_level": {"−1.5 to 0 eV": 0.77, "−0.3 to 0 eV": 0.64, "0 to 0.3 eV": 1.01, "0 to 1.5 eV": 0.99}, "shares_at_the_fermi_level_percent": {"Y 4d": 71, "In 5p": 8, "Pt 5d": 2, "the rest": 18}, "states_at_the_fermi_level_per_eV_per_atom_of_its_element": {"Y 4d": 0.93, "Pt 5d": 0.13, "In 5s": 0.022, "In 5p": 0.43}}, "structure": {"cell": {"a": 13.769}, "sites": [["Y", "16e", 0.1011, 0.1011, 0.1011], ["Y", "24f", 0.3113, 0, 0], ["Y", "24g", 0.5595, 0.25, 0.25], ["Pt", "16e", 0.8927, 0.8927, 0.8927], ["In", "16e", 0.3335, 0.3335, 0.3335]], "relaxed_in": "r²SCAN", "starting_structure": "a calculated one from the Alexandria database"}, "ground_state": {"method": "r²SCAN", "program": "our DFT code", "energy_above_hull_meV_per_atom": 1, "magnetic_order": "none"}, "notes_on_the_results": {"notes": ["Within 1.5 eV of the Fermi level the density of states, per eV and atom and averaged over about 0.1 eV, is highest (1.46) at +1.35 eV. Within 1.5 eV of the Fermi level it is lowest (0.38) at −1.30 eV."]}, "run_times": {"this_property": ["Our DFT code, r²SCAN single point with density of states (24 atoms, 5×5×5 k-mesh, 9×9×9 k-mesh for the density of states): 2.0 min on 16 vCPUs (Intel Xeon)."]}}